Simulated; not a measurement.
{"formula": "Mn2V2O7", "space_group": "P2_1/c", "property": "altermagnetism and spin splitting", "method": {"name": "r²SCAN+U (U = 1.7 eV on Mn and 1 eV on V)", "program": "dft", "known_error": "Its classing of a given order agreed with a second analysis for all 137 antiferromagnets in our tests, so it is as sure as the calculated order and structure."}, "notes": ["The remaining notes are on the crystal's structure and ground state.", "In our tests on oxides of divalent Mn or Ni, the gap in r²SCAN with a U was mostly too narrow, by up to 1.8 eV.", "r²SCAN+U can choose the wrong magnetic order, or give one to a crystal that really has none."], "caution": "The crystal's structure or ground state is in some doubt; see the notes after the results.", "values": {"is_altermagnet": false, "largest_spin_moment_within_a_sphere_μB": 4.15, "best_other_order_less_best_altermagnet_meV_per_magnetic_atom": -13}, "measured": ["Measured on Mn2V2O7 (alpha, triclinic, P-1): ordered moment 5.19 μB (single crystal, for Mn, 4 K, single-crystal neutron diffraction refinement)."], "structure": {"cell": {"a": 4.957, "b": 10.43, "c": 5.445, "beta": 97.53}, "sites": [["Mn", "4e", 0.3935, 0.1536, 0.5977], ["V", "4e", 0.1448, 0.6192, 0.3338], ["O", "2a", 0, 0, 0], ["O", "4e", 0.1188, 0.2142, 0.2859], ["O", "4e", 0.2958, 0.5421, 0.1126], ["O", "4e", 0.3864, 0.6926, 0.5418]], "relaxed_in": "r²SCAN+U (U = 1.7 eV on Mn and 1 eV on V)", "starting_structure": "a calculated one from the Alexandria database"}, "ground_state": {"method": "r²SCAN+U", "program": "dft", "energy_above_hull_meV_per_atom": 6, "magnetic_order": "antiferromagnetic"}, "notes_on_the_results": {"notes": ["In the calculated order, spins are parallel out to 3.58 Å, and opposed in all of the Mn–Mn pairs at 4.96 Å and in all at 5.05 Å. The real crystal's pattern can be another.", "It isn't an altermagnet, since a translation takes one spin's atoms to the other's, which makes the two spins' bands the same at every k-point. Of the orders that were searched, the best altermagnet lies 13 meV per Mn higher. That compares the best order of each sort on the structure and k-points of the search's rougher runs, and so leaves out what each gains by relaxing.", "The remaining notes are on the crystal's structure and ground state.", "The crystal lies 6 meV per atom above another structure of this formula, a measured one (COD 9009314) in space group C2/m."]}}